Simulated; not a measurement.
{"formula": "AgZnF6", "space_group": "P-31c", "property": "orbital make-up of the electronic states", "method": {"name": "r²SCAN, with Löwdin's projections of the states", "program": "our DFT code", "known_error": "In our tests on 61 crystals, our DFT code and VASP agreed within 0.05 eV on a centre and 1 point on a share nine times in ten, but another choice of orbitals often changes a share by 10 to 60% of itself, and typically moves a centre by 0.1 eV, or by 0.3 for an early metal's d and 0.7 for a metal's p."}, "notes": ["Our DFT code projects the states on free atoms' orbitals, made orthogonal by Löwdin's method, and our own script averages over energy, so counts and shares are approximate.", "A shell's centre is the mean energy of the middle 80% of its filled states, over all its element's atoms, and its marks are the means around their 10% and 90% points. Its count includes its share of the bonds, so a formally empty shell has one too.", "What a shell has below the lowest energy that is counted, as in the 2s bands of N, O and F, is left out, so its count can be short.", "In our tests against measurement (in arXiv:1505.05245 and arXiv:2007.11150), r²SCAN put the d states of Zn and Cd 1.6 to 3.2 eV too high.", "Energies are from the valence-band top, and states are counted down to −12 eV, or −17 for Zn 3d. A shell may have gaps between its marks, so its centre is a mean and needn't be a level. Weight in a distant band can pull a mark far out, and the centre too.", "The shares of the highest filled and the lowest empty state are means over any states that are degenerate with them. Those within 0.3 eV can differ, since a flatter band nearby can outweigh that state.", "The rest of the states lies in shells that aren't named, such as most elements' outer s, or in no orbital, as between the atoms. Most metals' empty p shells aren't projected on, so their neighbours' counts and shares take in part of that weight.", "The remaining notes are on the crystal's structure and ground state.", "r²SCAN can choose the wrong magnetic order, or give one to a crystal that really has none."], "caution": "The crystal's structure or ground state is in some doubt; see the notes after the results.", "structure": {"cell": {"a": 4.95, "c": 9.388}, "sites": [["Ag", "2b", 0, 0, 0], ["Zn", "2c", "1/3", "2/3", 0.25], ["F", "12i", 0.0171, 0.3345, 0.1249]], "relaxed_in": "r²SCAN", "starting_structure": "a calculated one from the Alexandria database"}, "values": {"filled_shells": {"Ag 4d": {"electrons_per_atom": 8.6, "centre_eV": -4.74, "lower_mark_eV": -6.8, "upper_mark_eV": -1.4}, "Zn 3d": {"electrons_per_atom": 9.8, "centre_eV": -3.98, "lower_mark_eV": -5.4, "upper_mark_eV": -1.6}, "F 2p": {"electrons_per_atom": 5.6, "centre_eV": -2.84, "lower_mark_eV": -5.7, "upper_mark_eV": -1.2}}, "shares_within_0.3_eV_of_the_valence_band_top_percent": {"F 2p": 60, "Ag 4d": 29, "Zn 3d": 8, "the rest": 2}, "shares_within_0.3_eV_of_the_conduction_band_bottom_percent": {"F 2p": 57, "Ag 4d": 37, "Zn 3d": 3, "the rest": 3}, "shares_of_the_highest_filled_state_percent": {"F 2p": 59, "Ag 4d": 27, "Zn 3d": 11, "the rest": 2}, "shares_of_the_lowest_empty_state_percent": {"F 2p": 56, "Ag 4d": 37, "Zn 3d": 3, "the rest": 3}}, "ground_state": {"method": "r²SCAN", "program": "our DFT code", "energy_above_hull_meV_per_atom": 7, "magnetic_order": "antiferromagnetic"}, "notes_on_the_results": {"notes": ["The remaining notes are on the crystal's structure and ground state.", "In its magnetic order, a distortion strains the crystal by up to 1.2% and shifts atoms by up to 0.09 Å, which is averaged out in the structure that is given.", "Without a U, the gap in r²SCAN of a compound with moments on an open d shell can be several times too narrow."]}, "run_times": {"this_property": ["Our DFT code, r²SCAN single point with density of states (32 atoms, 72 k-points, 504-point k-mesh for the density of states, spin-polarised): 81 s on 16 vCPUs (AMD EPYC)."]}}